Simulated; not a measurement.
{"formula": "Sr2Au3InGa4", "space_group": "P-4m2", "property": "plasma frequency and Fermi velocity", "method": {"name": "r²SCAN", "program": "The DFT code and BoltzTraP2 26.3.1", "known_error": "In our tests on 28 metals, its plasma frequencies missed the measured ones by 13% in the median and were mostly too high, most of all in the magnets Fe and FeSn, at 1.7 and 2.6 times the measured."}, "notes": ["BoltzTraP2 interpolated the bands from 594 irreducible k-points. The sums over the Fermi surface are at 300 K, without spin–orbit coupling. The plasma frequency is Drude's, unscreened. All electrons are taken to have one mean free path λ, which isn't calculated. Correlations that make electrons heavier are left out."], "structure": {"cell": {"a": 4.452, "c": 11.048}, "sites": [["Sr", "2g", 0, 0.5, 0.2564], ["Au", "1a", 0, 0, 0], ["Au", "2g", 0, 0.5, 0.6246], ["In", "1b", 0.5, 0.5, 0], ["Ga", "1c", 0.5, 0.5, 0.5], ["Ga", "1d", 0, 0, 0.5], ["Ga", "2g", 0, 0.5, 0.8559]], "relaxed_in": "r²SCAN", "starting_structure": "a calculated one from the Alexandria database"}, "values": {"plasma_frequency_eV": 5.16, "rms_fermi_velocity_1e5_m_per_s": 7.54, "resistivity_times_mean_free_path_1e-16_ohm_m2": 14.4, "lowest_plasma_frequency_eV": 4.07, "highest_plasma_frequency_eV": 5.62, "resistivity_times_mean_free_path_along_best_axis_1e-16_ohm_m2": 11.7, "resistivity_times_mean_free_path_along_worst_axis_1e-16_ohm_m2": 26.3}, "ground_state": {"method": "r²SCAN", "program": "dft", "energy_above_hull_meV_per_atom": 9, "magnetic_order": "none"}, "notes_on_the_results": {"notes": ["The plasma frequency is 5.62 eV in the ab plane and 4.07 along c, with a root mean square of 5.16. On their own k-mesh, these sums have 0.39 states per eV and atom at the Fermi level.", "The resistivity times λ is 11.7 × 10⁻¹⁶ Ω m² in the ab plane and 26.3 along c, with a harmonic mean of 14.4."]}, "run_times": {"this_property": ["r²SCAN single point with band energies (10 atoms, 196 k-points, bands at 50 k-points): 33 s on 4 vCPUs (AMD EPYC).", "r²SCAN single point with band energies, 6 runs (10 atoms, 196 k-points): from 15 s (bands at 105 k-points) to 37 s (bands at 320 k-points) on 16 vCPUs (AMD EPYC), summing to 2.7 min.", "BoltzTraP2, band interpolation and Boltzmann transport, 4 runs (10 atoms, 6 bands): from 6 s (50 irreducible k-points) to 12 s (594 irreducible k-points) on 4 vCPUs (AMD EPYC), summing to 34 s.", "Together these used 48 vCPU-minutes."]}}